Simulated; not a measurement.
{"formula": "Al2Ge2O7", "space_group": "C2/c", "property": "doping limits", "method": {"name": "r²SCAN supercells of the charged native defects, at one k-point, relaxed in VASP, given their energies by single points in our DFT code, corrected for their size, and set against HSE06's band edges", "program": "VASP 6.6.1 for the supercells' structures, with our DFT code for their energies, our DFT code for the band edges and the permittivity, and pydefect 0.10.1 for the correction", "known_error": "Where two crystals' limits differed by 0.75 eV or more, the one with the lower value had reached the higher measured carrier density in 26 of 26 p-type pairs, mostly against three oxides, and 36 of 47 n-type ones, and in wide gaps the limits can be too hopeful by 0.7 eV or more. Those tests had VASP's energies for the supercells, and not our DFT code's. The cells weren't relaxed again in our DFT code, which would usually change the energies only slightly."}, "notes": ["The limits are from vacancies of Al, Ge and O; the vacancy of a whole Ge₂O₇ ion; interstitial Al, Ge and O; the antisites O on Al, O on Ge, Al on O, Ge on O, Ge on Al and Al on Ge. Of the sites of O, only three were calculated. Net charges are in brackets, with any spin. With its electrons paired, each is taken at its usual charges, or, if it has none, at growing charges of both signs, up to one that is too great for it, and beyond 4 only as far as its ions' full charges lead. Unpaired electrons are tried where one of those states has a level for them. A listed state needn't be the defect's stable one anywhere in the gap, and at a high charge may include carriers that the host traps beside it. No molecular ion was calculated as an interstitial. The supercell has 88 atoms, and its images lie 9.8 Å apart. There, at one mean-value k-point, away from Γ, VASP relaxed 124 defect structures with PBEsol, and then, with r²SCAN, each defect's best at each charge that it held. A relaxation stops, often at its first step in the second functional, once it is predicted to gain under 4 meV more in the first or 8 meV in the second, and that gain is counted. One that runs out of steps may have up to 50 meV left. The size correction (after Kumagai and Oba) uses a static permittivity of 6.1 to 9.1 by axis.", "A limit is the Fermi level at which the first of these native defects costs nothing, and says nothing of whether a dopant dissolves or is shallow.", "The remaining notes are on the crystal's structure and ground state.", "The gap in r²SCAN is typically 20 to 30% too narrow, by our tests."], "caution": "Some of these results are doubtful; see the notes after them.", "structure": {"cell": {"a": 7.159, "b": 7.742, "c": 9.716, "beta": 110.5}, "sites": [["Al", "8f", 0.1706, 0.0769, 0.4788], ["Ge", "8f", 0.2406, 0.2518, 0.7945], ["O", "4e", 0, 0.6657, 0.25], ["O", "8f", 0.1008, 0.0831, 0.1026], ["O", "8f", 0.2111, 0.2723, 0.3714], ["O", "8f", 0.2135, 0.4314, 0.1016]], "relaxed_in": "r²SCAN", "starting_structure": "a measured one from the Crystallography Open Database"}, "values": {"host_band_gap_eV": 5.62, "p_type_limit_above_valence_band_eV": 1.97, "n_type_limit_below_conduction_band_eV": 1.07, "growth_for_these_limits": "the best for each doping", "are_only_lower_bounds": true}, "ground_state": {"method": "r²SCAN", "program": "our DFT code", "energy_above_hull_meV_per_atom": 28, "magnetic_order": "none"}, "notes_on_the_results": {"notes": ["Aligned by the mean electrostatic potential, HSE06's valence-band top lies 0.86 eV below r²SCAN's, and its conduction-band bottom 0.30 eV above r²SCAN's, whose gap is 4.46 eV with the supercell's settings. The chemical potentials are bounded by the crystal's competing phases, calculated in our DFT code with r²SCAN at 0 K, and by O₂ at 1000 K and 1 bar, with free energies from CODATA and the NIST-JANAF tables. Any lower form of its own formula is ignored. These energies put the crystal 28 meV per atom above its competing phases of other formulas, which is within the functional's error, so it is taken as level with them, which narrows the chemical potentials' range or fixes them.", "The formation energies and limits are from single points in our DFT code with r²SCAN, at the same k-point, on the structures that VASP relaxed in that functional. The elements' energies are our DFT code's too, as the chemical potentials are. The structures, the spins and the orbitals that decide which states count are VASP's. So are r²SCAN's own gap and band edges above. For O on Al (2+, spin 1/2) our DFT code didn't reach VASP's electronic state, so the energy is VASP's, plus the two codes' difference at that defect's nearest other charge, if it has one.", "p-type limit: 1.97 eV, counted from the valence-band top into the gap. With the Fermi level there, Ge on Al (+) costs nothing. This is with chemical potentials, counted from the elements at 0 K, of −6.67 eV for Al, −3.25 eV for Ge and −1.10 eV for O, in equilibrium with O₂ gas at 1000 K and 1 bar, solid GeO₂ from the Materials Project and solid Al₂GeO₅ (structure by analogy). The limit depends on how stable solid Al₂GeO₅ really is, for which only a predicted structure was used.", "In that growth, with the Fermi level at the valence-band top, the formation energies, in the order in which the donors would pin it, are −1.97 eV for Ge on Al (+), −2.27 eV for the O vacancy (2+), an uncertain amount for Ge on O (4+), an uncertain amount for Al on O (5+), an uncertain amount for Ge on O (6+), −0.87 eV for interstitial Ge (3+, spin 1/2), an uncertain amount for Ge on O (5+, spin 1/2), an uncertain amount for Al on O (4+, spin 1/2), 0.48 eV for Al on O (3+), 1.32 eV for Ge on O (3+, spin 1/2), 1.60 eV for interstitial Al (2+, spin 1/2), an uncertain amount for Ge on O (2+), 3.57 eV for Al on O (2+, spin 1/2), 4.91 eV for O on Al (2+, spin 1/2), 6.74 eV for O on Ge (2+), 5.42 eV for Ge on O (+, spin 1/2), 5.55 eV for O on Al (+), 6.53 eV for Al on O (+) and 7.53 eV for O on Ge (+, spin 1/2). The energy of interstitial Ge (2+) isn't given, since its structure may not be the lowest. The energy of interstitial Ge (4+) isn't given, since its structure may not be the lowest. The energy of interstitial Al (3+) isn't given, since its structure may not be the lowest. Where an amount is called uncertain, the potentials at the distant atoms, on which its correction for the supercell's size is aligned, disagree among themselves. The energy of the O vacancy (+) isn't given, since its structure may not be the lowest. The energy of interstitial Ge (+) isn't given, since its structure may not be the lowest. Where a defect costs more at a greater charge, by these energies it never takes that charge with the Fermi level in the gap. For the Ge₂O₇ vacancy (6+) and a lower form of Ge on O (6+) there is only a rough estimate from PBEsol, by which each would pin the Fermi level later. Ge on Al (+) has 5 O at 1.76 to 1.92 Å, where Al had 5 O at 1.74 to 1.92 Å.", "n-type limit: 1.07 eV, counted from the conduction-band bottom into the gap. With the Fermi level there, Al on Ge (−) costs nothing. This is with chemical potentials, counted from the elements at 0 K, of −4.23 eV for Al, 0.00 eV for Ge and −2.73 eV for O, in equilibrium with elemental Ge, solid GeO₂ from the Materials Project and solid Al₂GeO₅ (structure by analogy).", "In that growth, with the Fermi level at the conduction-band bottom, the formation energies, in the order in which the acceptors would pin it, are −1.07 eV for Al on Ge (−), −0.02 eV for the Al vacancy (3−), an uncertain amount for the Ge vacancy (4−), 2.11 eV for the Al vacancy (2−, spin 1/2), 5.75 eV for O on Al (5−), 5.18 eV for O on Al (4−, spin 1/2), 3.99 eV for O on Al (3−), an uncertain amount for the Ge vacancy (3−, spin 1/2), an uncertain amount for O on Ge (4−), an uncertain amount for Ge on O (4−), 3.04 eV for Ge on O (2−), 5.26 eV for Al on O (3−), 5.73 eV for Ge on O (3−, spin 1/2), 6.36 eV for O on Ge (3−, spin 1/2), 2.26 eV for interstitial O (−, spin 1/2), 5.14 eV for O on Al (2−, spin 1/2), 5.46 eV for Al on O (2−, spin 1/2), 2.73 eV for Ge on O (−, spin 1/2), 7.75 eV for O on Ge (2−), 6.17 eV for Al on O (−), 7.27 eV for O on Al (−, spin 1) and 10.33 eV for O on Ge (−, spin 1/2). The energy of interstitial O (2−) isn't given, since its structure may not be the lowest. Where an amount is called uncertain, the potentials at the distant atoms, on which its correction for the supercell's size is aligned, disagree among themselves. The energy of Ge on Al (−) isn't given, since its structure may not be the lowest. Where a defect costs more at a greater charge, by these energies it never takes that charge with the Fermi level in the gap. For a lower form of O on Al (5−) and O on Ge (6−) there is only a rough estimate from PBEsol, by which each would pin the Fermi level later. Al on Ge (−) has 4 O at 1.70 to 1.77 Å, where Ge had 4 O at 1.70 to 1.77 Å.", "HSE06 often falls short in a gap this wide. DD-RSH-CAM, a hybrid whose exact exchange follows the crystal's screening in r²SCAN, puts the band edges 7.9 eV apart, by our DFT code and without spin–orbit coupling. In oxides that is often 0.5 eV or more too wide. With its edges in place of HSE06's, the same defects would give a p-type limit of 3.62 eV and an n-type limit of 1.74 eV. That can't be trusted across so large a difference, but the limits from HSE06 are probably too hopeful.", "O on Al (3+), O on Ge (4+) and O on Ge (3+) are left out, since each doesn't hold that charge here, and takes electrons from the valence band or from distant atoms. Whether a defect holds a charge was tested only in PBEsol or r²SCAN, so a state that is left out might be held with the Fermi level between r²SCAN's band edge and HSE06's. A hole or an electron in a wide orbital that is made of a band's own states is taken to move with that band's edge from r²SCAN to HSE06. The formation energies above include that change, which is 0.30 eV for interstitial Al (2+, spin 1/2) and 0.30 eV for interstitial Ge (+, spin 1/2)."]}, "run_times": {"this_property": ["Our DFT code, r²SCAN single point, 50 runs: from 7 s (22 atoms, 45 k-points) to 3.8 min (87 atoms, 1 k-point, spin-polarised, charged cell) on 4 vCPUs, summing to 62 min.", "Our DFT code, HSE06 single point with band energies (22 atoms, 30 k-points, bands at 1 k-point): 48 s on 16 vCPUs (AMD EPYC).", "Our DFT code, r²SCAN single point with band energies (22 atoms, 75 k-points, bands at 4 k-points): 14 s on 4 vCPUs (AMD EPYC).", "Our DFT code, r²SCAN DFPT Γ-point phonons, permittivity and Born charges with their ground state (22 atoms, 45 k-points, further k-points of its own for the field's response): 35 s on 16 vCPUs (AMD EPYC).", "pydefect, finite-size charge corrections, 173 runs: 2 to 3 s each on 4 vCPUs, summing to 6.8 min.", "Our DFT code, r²SCAN DFPT permittivity and Born charges with their ground state (22 atoms, 45 k-points, further k-points of its own for the field's response): 11 s on 16 vCPUs (AMD EPYC).", "Our DFT code, RPA@r²SCAN dielectric matrix at one q-point with its ground state (22 atoms, 3 k-points, 1,052 empty bands, 150 eV screening cutoff): 20 s on 16 vCPUs (AMD EPYC).", "Our DFT code, DD-RSH-CAM single point (22 atoms, 30 k-points): 47 s on 16 vCPUs (AMD EPYC).", "Our DFT code, DD-RSH-CAM's screened stand-in single point with band energies (22 atoms, 30 k-points, bands at 1 k-point): 60 s on 16 vCPUs (AMD EPYC).", "Its runs, timed or not, include those on the perfect crystal, and any on an element, but not those behind its hull of competing phases."]}}